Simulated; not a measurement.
{"formula": "YAlTe3", "space_group": "Ama2", "property": "spontaneous polarisation and its reversal", "method": {"name": "r²SCAN+rVV10, with a search for a non-polar structure from which the Berry phase could be followed, at 0 K", "program": "The DFT code, with our own scripts for that search", "known_error": "The error of these figures isn't known, since our tests against measurement counted no such run."}, "notes": ["Of two far references that were found, DFT was given only the one that a learned potential, PET-OMat, chose after relaxing each itself. No value here is the potential's.", "References were sought only in the crystal's primitive cell. An antipolar order that needs a larger cell wasn't tried, and could lie far lower, even below the crystal.", "The search can miss a real ferroelectric, as in our tests it did NaNO₂, which reverses by turning its groups.", "The values leave out spin–orbit coupling.", "The remaining notes are on the crystal's structure and ground state.", "The gap in r²SCAN+rVV10 is typically 20 to 30% too narrow, by our tests.", "With spin–orbit coupling a gap in r²SCAN+rVV10 is usually too narrow, so it needn't be nearer the real one than the gap without."], "caution": "Some of these results are doubtful; see the notes after them.", "structure": {"cell": {"a": 4.271, "b": 23.837, "c": 7.096}, "sites": [["Y", "4b", 0.25, 0.1685, 0], ["Al", "4b", 0.25, 0.3772, 0.0767], ["Te", "4b", 0.25, 0.0705, 0.7181], ["Te", "4b", 0.25, 0.2771, 0.24], ["Te", "4b", 0.25, 0.393, 0.7169]], "relaxed_in": "r²SCAN+rVV10", "starting_structure": "a calculated one from the Alexandria database"}, "values": {"spontaneous_polarisation_μC_per_cm2": null, "switching_barrier_upper_bound_meV_per_atom": null, "polar_well_depth_upper_bound_meV_per_atom": null, "ideal_switching_field_upper_bound_MV_per_cm": null}, "ground_state": {"method": "r²SCAN+rVV10", "program": "dft", "energy_above_hull_meV_per_atom": 38, "magnetic_order": "none"}, "notes_on_the_results": {"notes": ["This run failed a check, so its figures are only in these notes, as calculated, and aren't given as values. The non-polar structure that was found is so distant that, without a firm path to it, it says little of the polar well.", "No polarisation or barrier is given. The reference is a non-polar structure halfway to the reversed crystal, but it has no gap, or one under 0.15 eV, in r²SCAN+rVV10 (whose gaps are usually too narrow). Each atom is taken straight to a nearby place of its kind in the reversed copy, so routes on which a group turns far, and most on which layers slide, aren't tried.", "Relaxed with its symmetry held, the reference has space group C2/c, and came out 237 meV per atom above the crystal.", "With its own axes and origin, it has a = 7.503 Å, b = 21.574 Å, c = 4.299 Å and beta = 104.73°, with Y at 4e (0, 0.6382, 0.25), Al at 4e (0, 0.8416, 0.25), Te at 4c (0.25, 0.25, 0) and Te at 8f (0.2368, 0.0832, 0.6167).", "The search found only far references, which take a large shear, or a shift of over 1.2 Å for some atom or 0.56 Å as a root mean square. A real crystal may well not switch by so long a route."]}, "run_times": {"this_property": ["The learned potential PET-OMat, screening of polarisation-switching paths (10 atoms, 2 paths): 11 s on 4 vCPUs (AMD EPYC).", "r²SCAN+rVV10 relaxation, 3 runs (10 atoms): from 16 s (32 k-points, 11 steps) to 20 s (120 k-points, 6 steps) on 16 vCPUs (Intel Xeon), summing to 53 s.", "Together these used 15 vCPU-minutes."]}}